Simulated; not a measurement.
{"formula": "Na4Mg3H10", "space_group": "I4/mmm", "property": "electric field gradients and quadrupole couplings", "method": {"name": "r²SCAN", "program": "dft", "known_error": "In our tests on 74 crystals, 83 quadrupole couplings of various elements lay typically 10% from the measured ones, and within 25% four times in five, though small ones can be far off."}, "notes": ["The gradients are for atoms at rest. Vzz is the tensor's principal value of largest size. A coupling is the size of eQVzz/h, for the isotope's tabulated quadrupole moment Q (Stone, IAEA, INDC(NDS)-0833, 2021). A site's number counts its element's sites in the structure's order.", "Our tests had no ²H.", "The remaining notes are on the crystal's structure and ground state.", "The gap in r²SCAN is typically 20 to 30% too narrow, by our tests."], "values": {"sites": {"Na1": {"Vzz_1e21_V_per_m2": -0.7, "asymmetry": 0.0, "Vzz_axis": "along c (towards a neighbouring H)", "isotope": "23Na", "quadrupole_coupling_size_MHz": 1.75, "highest_NQR_line_MHz": 0.877}, "Na2": {"Vzz_1e21_V_per_m2": 0.038, "asymmetry": 0.0, "Vzz_axis": "along c", "isotope": "23Na", "quadrupole_coupling_size_MHz": 0.095, "highest_NQR_line_MHz": 0.047}, "Mg1": {"Vzz_1e21_V_per_m2": 0.075, "asymmetry": 0.0, "isotope": "25Mg", "quadrupole_coupling_size_MHz": 0.36, "highest_NQR_line_MHz": 0.108}, "Mg2": {"Vzz_1e21_V_per_m2": 0.013, "asymmetry": 0.0, "isotope": "25Mg", "quadrupole_coupling_size_MHz": 0.06, "highest_NQR_line_MHz": 0.018}, "H1": {"Vzz_1e21_V_per_m2": 0.73, "asymmetry": 0.0, "isotope": "2H", "quadrupole_coupling_size_MHz": 0.051, "highest_NQR_line_MHz": 0.038}, "H2": {"Vzz_1e21_V_per_m2": 0.68, "asymmetry": 0.0, "isotope": "2H", "quadrupole_coupling_size_MHz": 0.047, "highest_NQR_line_MHz": 0.035}, "H3": {"Vzz_1e21_V_per_m2": 0.4, "asymmetry": 0.0, "isotope": "2H", "quadrupole_coupling_size_MHz": 0.028, "highest_NQR_line_MHz": 0.021}, "H4": {"Vzz_1e21_V_per_m2": 0.72, "asymmetry": 0.02, "isotope": "2H", "quadrupole_coupling_size_MHz": 0.05, "highest_NQR_line_MHz": 0.038}}}, "structure": {"cell": {"a": 3.81, "c": 27.282}, "sites": [["Na", "4e", 0, 0, 0.2951], ["Na", "4e", 0, 0, 0.4303], ["Mg", "2a", 0, 0, 0], ["Mg", "4e", 0, 0, 0.1413], ["H", "4c", 0, 0.5, 0], ["H", "4e", 0, 0, 0.0704], ["H", "4e", 0, 0, 0.2129], ["H", "8g", 0, 0.5, 0.1402]], "relaxed_in": "r²SCAN", "starting_structure": "a calculated one from the Alexandria database"}, "ground_state": {"method": "r²SCAN", "program": "dft", "energy_above_hull_meV_per_atom": 17, "magnetic_order": "none"}, "run_times": {"this_property": ["r²SCAN single point with electric field gradients (17 atoms, 200 k-points): 9 s on 4 vCPUs (Intel Xeon)."]}}